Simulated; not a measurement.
{"formula": "Ca3SiO5", "space_group": "R3m", "property": "phonon spectrum", "method": {"name": "harmonic phonons by finite displacements in r²SCAN", "program": "Our DFT code for the forces and phonopy 4.13 for the interpolation, with our own scripts for the force constants and sums", "known_error": "In our tests of r²SCAN, 11 of 136 crystals with a measured structure had an imaginary mode, and in 7 crystals whose lowest mode was at 20i to 73i cm⁻¹, VASP's lay within 9 cm⁻¹ of it."}, "notes": ["The force constants are from frozen waves at 4 distinct wavevectors, on a superlattice that is at least 14 Å across.", "The LO–TO splitting is from Born charges and ε∞ found by perturbation theory in our DFT code with r²SCAN.", "The zone's boundary is listed only where a wave doubles the cell.", "The dispersion's lines are in the reciprocal axes of the conventional cell, and run from Γ up to the wave that doubles the primitive cell. A point with * is interpolated, which is least sure for the lowest branches, and can make a real mode imaginary. At ζ = 0 the longitudinal modes have their shift for that direction.", "A negative frequency is an imaginary one.", "Wavevectors q are in the reciprocal axes of the conventional cell.", "The remaining notes are on the crystal's structure and ground state.", "A crystal with this formula and space group has been made, but this one began from another, predicted structure, and needn't have the same arrangement of atoms.", "The gap in r²SCAN is typically 20 to 30% too narrow, by our tests."], "caution": "Some of these results are doubtful; see the notes after them.", "values": {"has_imaginary_modes": true, "most_imaginary_frequency_cm-1": -58, "most_imaginary_at": "Γ", "highest_frequency_cm-1": 1028, "optical_frequencies_at_gamma_cm-1": [-58, -58, -38, 87, 87, 116, 141, 141, 147, 158, 158, 159, 159, 168, 168, 170, 182, 182, 186, 198, 198, 205, 205, 223, 223, 233, 241, 251, 251, 252, 260, 272, 277, 282, 284, 284, 291, 295, 295, 302, 302, 303, 317, 317, 337, 338, 338, 374, 374, 375, 397, 397, 426, 426, 427, 453, 453, 499, 513, 513, 535, 537, 537, 542, 542, 546, 806, 878, 884, 893, 893, 899, 939, 940, 940, 960, 960, 1025], "frequencies_at_zone_boundary_cm-1": {"q = (0, 0, 3/2)": [-54, 55, 55, 71, 71, 81, 81, 94, 94, 122, 132, 137, 139, 139, 146, 146, 164, 184, 184, 187, 191, 191, 195, 195, 208, 208, 227, 233, 233, 244, 249, 249, 252, 275, 277, 279, 287, 287, 291, 294, 294, 295, 302, 302, 317, 317, 326, 340, 340, 372, 378, 378, 382, 382, 411, 436, 437, 437, 449, 449, 509, 513, 513, 523, 532, 532, 546, 546, 577, 810, 882, 891, 893, 893, 896, 940, 940, 961, 961, 985, 1028], "q = (0, 1/2, 1)": [20, 80, 80, 102, 109, 115, 118, 133, 134, 140, 146, 151, 155, 157, 162, 168, 175, 183, 186, 190, 197, 198, 212, 212, 216, 217, 223, 224, 231, 236, 240, 245, 253, 254, 259, 260, 264, 270, 276, 279, 292, 292, 296, 308, 309, 322, 323, 344, 349, 360, 369, 381, 389, 394, 399, 406, 410, 451, 464, 486, 503, 514, 514, 519, 525, 532, 543, 552, 557, 808, 874, 889, 894, 896, 919, 940, 941, 956, 963, 1004, 1018], "q = (1/2, 0, 1/2)": [41, 63, 79, 89, 98, 109, 121, 130, 134, 141, 144, 148, 156, 163, 168, 179, 181, 183, 188, 192, 199, 202, 202, 206, 207, 219, 223, 226, 226, 231, 233, 249, 253, 258, 262, 263, 268, 273, 274, 288, 288, 290, 299, 304, 316, 317, 322, 341, 346, 360, 369, 379, 392, 394, 400, 404, 417, 442, 466, 483, 503, 508, 514, 521, 536, 538, 542, 550, 554, 808, 874, 886, 894, 897, 923, 940, 940, 947, 963, 1012, 1018]}, "dispersion_cm-1": {"(ζ, 0, 0)": {"ζ = 0": [-58, -58, -38, 0, 0, 0, 87, 89, 116, 141, 142, 147, 158, 158, 159, 160, 168, 169, 170, 182, 185, 189, 198, 198, 205, 206, 223, 233, 235, 241, 251, 252, 260, 260, 272, 277, 282, 284, 291, 291, 295, 296, 302, 302, 303, 317, 330, 337, 338, 374, 374, 375, 397, 397, 397, 426, 427, 433, 453, 470, 499, 513, 532, 535, 537, 537, 542, 546, 566, 806, 878, 884, 893, 899, 909, 939, 941, 942, 960, 1011, 1025], "ζ = 3/4*": [43, 63, 64, 76, 80, 96, 105, 113, 123, 129, 132, 140, 151, 155, 158, 160, 178, 180, 184, 191, 193, 195, 197, 202, 205, 208, 214, 227, 235, 237, 241, 257, 258, 259, 269, 272, 278, 278, 286, 288, 293, 293, 296, 307, 312, 315, 325, 339, 342, 368, 372, 383, 388, 390, 408, 417, 418, 446, 460, 479, 500, 510, 512, 524, 534, 539, 542, 542, 566, 809, 876, 888, 894, 895, 912, 940, 942, 951, 962, 1003, 1022], "ζ = 3/2": [20, 80, 80, 102, 109, 115, 118, 133, 134, 140, 146, 151, 155, 157, 162, 168, 175, 183, 186, 190, 197, 198, 212, 212, 216, 217, 223, 224, 231, 236, 240, 245, 253, 254, 259, 260, 264, 270, 276, 279, 292, 292, 296, 308, 309, 322, 323, 344, 349, 360, 369, 381, 389, 394, 399, 406, 410, 451, 464, 486, 503, 514, 514, 519, 525, 532, 543, 552, 557, 808, 874, 889, 894, 896, 919, 940, 941, 956, 963, 1004, 1018]}, "(ζ, ζ, 0)": {"ζ = 0": [-58, -58, -38, 0, 0, 0, 87, 89, 116, 141, 142, 147, 158, 158, 159, 160, 168, 169, 170, 182, 185, 189, 198, 198, 205, 206, 223, 233, 235, 241, 251, 252, 260, 260, 272, 277, 282, 284, 291, 291, 295, 296, 302, 302, 303, 317, 330, 337, 338, 374, 374, 375, 397, 397, 397, 426, 427, 433, 453, 470, 499, 513, 532, 535, 537, 537, 542, 546, 566, 806, 878, 884, 893, 899, 909, 939, 941, 942, 960, 1011, 1025], "ζ = 1/3*": [62, 67, 95, 101, 114, 115, 120, 130, 138, 140, 146, 153, 160, 167, 172, 177, 181, 181, 188, 194, 196, 199, 205, 211, 212, 213, 218, 225, 230, 234, 236, 244, 251, 257, 258, 264, 269, 272, 279, 281, 283, 290, 293, 296, 306, 313, 331, 347, 354, 364, 366, 382, 387, 394, 396, 411, 412, 444, 478, 482, 500, 503, 513, 521, 526, 531, 544, 554, 558, 808, 873, 888, 893, 902, 917, 940, 941, 955, 964, 1007, 1015], "ζ = 1/2": [20, 80, 80, 102, 109, 115, 118, 133, 134, 140, 146, 151, 155, 157, 162, 168, 175, 183, 186, 190, 197, 198, 212, 212, 216, 217, 223, 224, 231, 236, 240, 245, 253, 254, 259, 260, 264, 270, 276, 279, 292, 292, 296, 308, 309, 322, 323, 344, 349, 360, 369, 381, 389, 394, 399, 406, 410, 451, 464, 486, 503, 514, 514, 519, 525, 532, 543, 552, 557, 808, 874, 889, 894, 896, 919, 940, 941, 956, 963, 1004, 1018]}, "(0, 0, ζ)": {"ζ = 0": [-58, -58, -38, 0, 0, 0, 87, 87, 116, 141, 141, 154, 158, 158, 159, 159, 168, 168, 170, 182, 182, 198, 198, 205, 205, 223, 223, 227, 236, 246, 251, 251, 252, 262, 275, 277, 284, 284, 291, 295, 295, 296, 302, 302, 317, 317, 334, 338, 338, 364, 374, 374, 397, 397, 407, 426, 426, 427, 453, 453, 513, 513, 514, 537, 537, 537, 542, 542, 566, 810, 882, 889, 893, 893, 899, 941, 941, 960, 960, 989, 1025], "ζ = 3/4*": [-48, -22, -22, 40, 40, 72, 83, 83, 124, 125, 125, 145, 145, 149, 151, 151, 167, 178, 178, 190, 190, 195, 195, 207, 207, 207, 228, 228, 234, 250, 250, 250, 252, 263, 275, 277, 285, 285, 291, 295, 295, 299, 302, 302, 317, 317, 330, 339, 339, 367, 375, 375, 390, 390, 411, 430, 432, 432, 451, 451, 512, 513, 513, 529, 534, 534, 544, 544, 573, 810, 882, 890, 893, 893, 898, 941, 941, 961, 961, 987, 1027], "ζ = 3/2": [-54, 55, 55, 71, 71, 81, 81, 94, 94, 122, 132, 137, 139, 139, 146, 146, 164, 184, 184, 187, 191, 191, 195, 195, 208, 208, 227, 233, 233, 244, 249, 249, 252, 275, 277, 279, 287, 287, 291, 294, 294, 295, 302, 302, 317, 317, 326, 340, 340, 372, 378, 378, 382, 382, 411, 436, 437, 437, 449, 449, 509, 513, 513, 523, 532, 532, 546, 546, 577, 810, 882, 891, 893, 893, 896, 940, 940, 961, 961, 985, 1028]}}, "density_of_states": {"bin_width_cm-1": 100, "percent_of_modes": [6, 21, 26, 14, 7, 11, 0, 0, 6, 6, 2], "percent_imaginary": 0.4}, "mean_frequency_cm-1": null, "zero_point_energy_meV_per_atom": null, "vibrational_entropy_J_per_K_mol_atoms": null, "isochoric_heat_capacity_J_per_K_mol_atoms": null}, "structure": {"cell": {"a": 7.098, "c": 25.669}, "sites": [["Ca", "9b", 0.1509, 0.8491, 0], ["Ca", "9b", 0.1728, 0.8272, 0.7697], ["Ca", "9b", 0.1739, 0.8261, 0.5475], ["Si", "3a", 0, 0, 0.2243], ["Si", "3a", 0, 0, 0.44], ["Si", "3a", 0, 0, 0.6598], ["O", "3a", 0, 0, 0.0568], ["O", "3a", 0, 0, 0.2891], ["O", "3a", 0, 0, 0.5028], ["O", "3a", 0, 0, 0.5968], ["O", "3a", 0, 0, 0.8099], ["O", "3a", 0, 0, 0.938], ["O", "9b", 0.1249, 0.8751, 0.6805], ["O", "9b", 0.2081, 0.7919, 0.0865], ["O", "9b", 0.2084, 0.7916, 0.8685]], "relaxed_in": "r²SCAN", "starting_structure": "a calculated one from the Materials Project"}, "ground_state": {"method": "r²SCAN", "program": "our DFT code", "energy_above_hull_meV_per_atom": 64, "magnetic_order": "none"}, "notes_on_the_results": {"notes": ["There are imaginary modes at 2 of the 4 wavevectors that were calculated. The lowest calculated mode is 58i cm⁻¹ at Γ. It has 62% of its kinetic energy on O and 37% on Ca. O moves furthest. So the crystal would distort at 0 K, unless zero-point motion prevents it. Heat can make such a structure stable, which harmonic phonons can't show.", "The optical frequencies at Γ are without the shift of the longitudinal modes, which takes none above the highest.", "The sums over the modes don't count as values, since they need every mode to be real. With every imaginary mode, which is 0.4% of all, taken as a real one of the same size, the sums over the zone give a mean frequency of 378 cm⁻¹, a zero-point energy of 70.2 meV per atom, and at 298 K an entropy of 19.9 and a heat capacity of 18.7 J/(K·mol of atoms). The lowest gap in the spectrum runs from 487 to 499 cm⁻¹.", "The remaining notes are on the crystal's structure and ground state.", "Another structure of this formula, one from the Materials Project in space group P-1, lies 49 meV per atom below the crystal."]}, "run_times": {"this_property": ["Our DFT code, r²SCAN single point (27 atoms, 32 k-points): 30 s on 4 vCPUs (AMD EPYC).", "Our DFT code, r²SCAN single point, 159 runs: from 6 s (27 atoms, 32 k-points) to 31 s (54 atoms, 16 k-points) on 16 vCPUs, summing to 43 min.", "Our DFT code, r²SCAN DFPT permittivity and Born charges with their ground state (27 atoms, 25 k-points, further k-points of its own for the field's response): 19 s on 16 vCPUs (AMD EPYC).", "phonopy, phonon spectrum and thermal properties from given force constants (27 atoms): 8 s on 4 vCPUs (AMD EPYC).", "phonopy, phonon density of states from given force constants (27 atoms): 4 s on 4 vCPUs (AMD EPYC).", "phonopy, phonon dispersion from given force constants (27 atoms): 1 s on 4 vCPUs (AMD EPYC).", "Together these used 12 vCPU-hours."]}}